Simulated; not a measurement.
{"formula": "BaYAuTe3", "space_group": "P2_1/m", "property": "Bader charges", "method": {"name": "r²SCAN+rVV10, with Bader's analysis of the density", "program": "our DFT code", "known_error": "In our tests on over 100 crystals, our DFT code's and VASP's mean charges of an element differed by 0.01 e in the median, and by about 0.3 e at most, in perchlorates, where our DFT code's match a calculation with all the electrons."}, "notes": ["Sites are numbered by element in the order of the structure's list, and are given only where an element's atoms differ by 0.05 e or more.", "A Bader charge is not an oxidation state: in a salt it's usually smaller, and in an alloy it also counts how the atoms share the space.", "Our own script averages the atoms' charges, and gives any maximum of the density on a bond between two like atoms of a non-metal or metalloid to those atoms.", "The values leave out spin–orbit coupling.", "The remaining notes are on the crystal's structure and ground state.", "Without spin–orbit coupling, a narrow gap in r²SCAN+rVV10 of a compound of Sb, Te, Hg or Tl can be too wide as well as too narrow."], "caution": "The crystal's structure or ground state is in some doubt; see the notes after the results.", "structure": {"cell": {"a": 9.078, "b": 4.457, "c": 10.056, "beta": 105.08}, "sites": [["Ba", "2e", 0.1985, 0.25, 0.256], ["Y", "2e", 0.6796, 0.25, 0.1608], ["Au", "2e", 0.0822, 0.25, 0.5861], ["Te", "2e", 0.0979, 0.25, 0.8697], ["Te", "2e", 0.5565, 0.25, 0.8421], ["Te", "2e", 0.7472, 0.25, 0.4711]], "relaxed_in": "r²SCAN+rVV10", "starting_structure": "a calculated one from the Open Quantum Materials Database"}, "values": {"mean_charges_e": {"Ba": 1.4, "Y": 1.86, "Au": -0.31, "Te": -0.99}, "charges_of_unlike_sites_e": {"Te1": -1.05, "Te2": -1.3, "Te3": -0.61}, "mean_basin_volumes_Å3": {"Ba": 28.1, "Y": 16.2, "Au": 24.4, "Te": 42.6}}, "ground_state": {"method": "r²SCAN+rVV10", "program": "our DFT code", "energy_above_hull_meV_per_atom": 18, "magnetic_order": "none"}, "notes_on_the_results": {"notes": ["The remaining notes are on the crystal's structure and ground state.", "The crystal's relaxation moved far from the starting structure.", "The crystal lies 18 meV per atom above another structure of this formula, one from Alexandria in space group Cmcm."]}, "run_times": {"this_property": ["Our DFT code, r²SCAN+rVV10 single point with Bader charges (12 atoms, 100 k-points): 17 s on 16 vCPUs (AMD EPYC)."]}}